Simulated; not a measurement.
{"formula": "Sc4FeRh5", "space_group": "P4/mmm", "property": "magnetocrystalline anisotropy and orbital moments", "method": {"name": "r²SCAN with spin–orbit coupling, in the projected form, by second variation, summed by tetrahedra", "program": "dft", "known_error": "On 20 ferromagnetic metals in our tests, given their measured structures and orders, it had the measured easy direction for 16 and the anisotropy constant within a factor of two for 10, but another order can reverse its sign. r²SCAN has no unique form for spins that can tilt. On 60 random magnets with small cells, in the DFT code but with smearing, older PAW data and coarser k-meshes, the spin–orbit part in its multicollinear form, which we trust less, differed from the projected form's by a median of 21%, and had the other sign for 6. In the projected form, second variation came within 10% of self-consistent runs for 56 of the 58 of those that had both."}, "notes": ["The anisotropy is for 0 K, and includes the dipolar energy. We haven't tested the orbital moments against measurements.", "An element's sites are numbered as they come in the structure.", "The remaining notes are on the crystal's structure and ground state.", "r²SCAN puts the magnetic metals Cr, Fe and Co too low in energy beside many of their compounds, so one that has been made can seem unstable, most of all where that element is among its competing phases.", "r²SCAN can give a metal moments that are too large, or that the real one lacks, and can choose the wrong order."], "structure": {"cell": {"a": 3.177, "c": 15.749}, "sites": [["Sc", "2g", 0, 0, 0.1916], ["Sc", "2g", 0, 0, 0.3971], ["Fe", "1a", 0, 0, 0], ["Rh", "1d", 0.5, 0.5, 0.5], ["Rh", "2h", 0.5, 0.5, 0.0894], ["Rh", "2h", 0.5, 0.5, 0.2949]], "relaxed_in": "r²SCAN", "starting_structure": "a calculated one from the Alexandria database"}, "values": {"anisotropy_constant_MJ_per_m3": -0.63, "anisotropy_energy_meV_per_magnetic_atom": -0.63, "easy_plane_at_right_angles_to": "c", "direction_is_clear_of_the_k_point_error": true, "orbital_moments_μB": {"spins along c": {"Sc1": -0.001, "Fe": 0.07, "Rh2": 0.048}, "spins along a": {"Sc1": -0.003, "Fe": 0.061, "Rh2": 0.043}}}, "ground_state": {"method": "r²SCAN", "program": "dft", "energy_above_hull_meV_per_atom": 28, "magnetic_order": "antiferromagnetic"}, "notes_on_the_results": {"notes": ["In the calculated order, spins are parallel out to 14.21 Å, and opposed in all of the Fe–Fe pairs at 15.75 Å and in none at 15.88 Å. The real crystal's pattern can be another.", "Spin–orbit coupling is added to the collinear state by second variation. In r²SCAN the spin moments within atomic spheres are Fe ±3.53, Rh2 ±0.61 μB. The magnetic atoms are taken to be those of Fe.", "The spins lie in the plane at right angles to c. Along c they cost 0.63 meV per magnetic atom more, so K = −0.63 MJ/m³, to within about 0.02 from the k-points and how they are summed.", "In meV per magnetic atom, the energy along a less that along c is made of −0.42 from spin–orbit coupling in second variation with smearing, −0.02 from removing the smearing and −0.19 from the dipolar fields between the atoms (without a sample's shape). Half the change in each element's spin–orbit energy is Sc +0.01, Fe +0.22, Rh −0.63. That splits what two elements cause together equally between them, and would add up to the first part if second order were exact.", "Orbital moments are means over a site's atoms, projected on orthogonalised (Löwdin) atomic orbitals, in second variation, and positive where parallel to the atom's spin.", "The dipolar part is summed over the spin density of the run without spin–orbit coupling. It leaves out each atom's field on itself, taking an atom to be all the points that lie nearest to it.", "In its projected form, r²SCAN sees the spin density only along the direction that is being tested, so a tilt of the spins away from that direction has no exchange field.", "The finest k-mesh has 1,296 points. The directions' energies are summed on it by tetrahedra, which have no smearing but converge more slowly with the k-mesh. The density, the spin and orbital moments and the elements' shares have a Gaussian smearing of 0.1 eV. The PAW data and the cutoff, of 561 eV, are the defaults of the DFT code."]}, "run_times": {"this_property": ["r²SCAN single point (20 atoms, 162 k-points, spin-polarised): 83 s on 8 vCPUs (Intel Xeon).", "NumPy and SciPy, dipolar sum over the spin density: 16 s on 8 vCPUs (Intel Xeon).", "r²SCAN single point with force-theorem magnetic anisotropy, continued from the converged state, 2 runs (20 atoms, 162 k-points, spin-polarised): 4.7 min and 15 min (1,296-point k-mesh for the non-self-consistent bands) on 8 vCPUs (Intel Xeon).", "Together these used 2.8 vCPU-hours."]}}